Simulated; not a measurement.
{"formula": "DyTi2Ga4", "space_group": "I4/mmm", "property": "magnetic moments under pressure", "method": {"name": "r²SCAN, from cells of slightly less and more volume with the shape and atoms relaxed, at 0 K", "program": "our DFT code", "known_error": "In our tests of r²SCAN on three strongly magnetic metals, the net moment's fall with pressure was within 12% of the measured one in two of them, but three times too small in YFe₂, and in 29 crystals whose d ln m/d ln V was 1 or more, another meta-GGA found no magnetic order in half, and typically differed by a factor of two in the rest; none of those tests used our PAW files with 4f in the core."}, "notes": ["Those differ slightly, which adds to the error of any difference between the runs, and can by itself fail a check.", "The remaining notes are on the crystal's structure and ground state.", "Dy is calculated as trivalent, with its 4f electrons held in the core, so their moment and levels are left out. Its PAW file is pslibrary's, regenerated with an added f projector that was set by agreement with VASP.", "r²SCAN can give a metal moments that are too large, or that the real one lacks, and can choose the wrong order."], "structure": {"cell": {"a": 6.671, "c": 5.54}, "sites": [["Dy", "2a", 0, 0, 0], ["Ti", "4d", 0, 0.5, 0.25], ["Ga", "8h", 0.3056, 0.3056, 0]], "relaxed_in": "r²SCAN", "starting_structure": "a calculated one from the Materials Project"}, "values": {"log_moment_slope_with_log_volume": 1.21, "hydrostatic_bulk_modulus_GPa": 102}, "ground_state": {"method": "r²SCAN", "program": "our DFT code", "energy_above_hull_meV_per_atom": 20, "magnetic_order_without_4f_moments": "antiferromagnetic"}, "notes_on_the_results": {"notes": ["With 2% less and more volume (steps of 0.02 in ln V), and the shape and atoms relaxed, in the same magnetic order, the pressure changes by +2.12 and −1.96 GPa, which is a bulk modulus of 102 GPa. Each 1% of volume changes a by 0.29% and c by 0.42%.", "The integral of the spin density's size, which is 0.32 μB per atom, changes by −2.36% when squeezed and by +2.47% when stretched, so d ln m/d ln V is 1.21."]}, "run_times": {"this_property": ["Our DFT code, r²SCAN relaxation in a fixed cell, 4 runs (14 atoms, 360 k-points, spin-polarised): from 26 s (1 step) to 41 s (3 steps) on 16 vCPUs (AMD EPYC), summing to 2.2 min.", "Our DFT code, r²SCAN relaxation in a fixed cell (14 atoms, 360 k-points, spin-polarised, 2 steps): 93 s on 16 vCPUs (AMD EPYC).", "Together these used 60 vCPU-minutes."]}}